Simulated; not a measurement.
{"formula": "CuPdBr4", "space_group": "C2/m", "property": "band gap", "method": {"name": "HSE06, without phonons or spin–orbit coupling", "program": "dft", "known_error": "In our tests on 44 magnetic insulators of 3d metals, HSE06 missed the measured gap, mostly an edge of absorption, by 0.7 eV on average, and was usually too wide."}, "notes": ["Whether the gap is direct is judged in the zone of the magnetic cell, which is 4 times as large as the crystal's primitive cell and folds its bands.", "The remaining notes are on the crystal's structure and ground state.", "r²SCAN binds monovalent Cu in halides too weakly against divalent Cu and the metal, by 0.3 to 0.5 eV for each Cu atom in our tests against measurement. So it makes the real CuCl, CuBr and CuI unstable, and halides with less Cu too stable.", "r²SCAN+rVV10 can choose the wrong magnetic order, or give one to a crystal that really has none."], "structure": {"cell": {"a": 12.192, "b": 3.504, "c": 7.431, "beta": 90.48}, "sites": [["Cu", "2a", 0, 0, 0], ["Pd", "2d", 0, 0.5, 0.5], ["Br", "4i", 0.1232, 0, 0.6123], ["Br", "4i", 0.3754, 0, 0.9085]], "relaxed_in": "r²SCAN+rVV10", "starting_structure": "a calculated one from the Alexandria database"}, "values": {"band_gap_eV": 1.94, "gap_type": "indirect", "least_direct_gap_eV": 1.97, "sizes_of_the_largest_moments_within_atomic_spheres_μB": {"Cu": 0.55, "Br": 0.15}}, "ground_state": {"method": "r²SCAN+rVV10", "program": "dft", "energy_above_hull_meV_per_atom": 27, "band_gap_eV": 0.59, "magnetic_order": "antiferromagnetic"}, "run_times": {"this_property": ["HSE06 single point with band energies (24 atoms, 12 k-points, bands at 8 k-points, spin-polarised): 1.9 min on 32 vCPUs (Intel Xeon)."]}}